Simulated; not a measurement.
{"formula": "RbCr3S3", "space_group": "P6_3/m", "property": "refractive index and optical absorption", "method": {"name": "r²SCAN by independent particles, moved to HSE06's gap, without excitons, local fields, phonons or spin–orbit coupling", "program": "dft", "known_error": "We have no test on magnets, and in our tests on 54 other crystals with direct gaps over 1.2 eV, it missed the refractive index measured below the gap by 3% on average."}, "notes": ["In a magnet one shift for all transitions is crude, and those within an ion's own shell, which colour many such crystals, are missing.", "HSE06 can open a false gap in a magnetic chalcogenide, pnictide or intermetallic compound of V, Cr, Fe, Co or Ni that is really a metal, or make a real gap far too wide: in one of our tests three times the measured one.", "The onsets share the error of HSE06's gap. In our tests on 44 magnetic insulators of 3d metals, HSE06 missed the measured gap, mostly an edge of absorption, by 0.7 eV on average, and was usually too wide.", "The remaining notes are on the crystal's structure and ground state.", "r²SCAN can choose the wrong magnetic order, or give one to a crystal that really has none."], "caution": "The crystal's structure or ground state is in some doubt; see the notes after the results.", "structure": {"cell": {"a": 9.009, "c": 4.381}, "sites": [["Rb", "2c", "1/3", "2/3", 0.25], ["Cr", "6h", 0.0319, 0.2048, 0.25], ["S", "6h", 0.3292, 0.2765, 0.25]], "relaxed_in": "r²SCAN", "starting_structure": "a guess, made by putting other elements into another crystal's structure, and relaxing or resizing it with learned potentials"}, "values": {"refractive_index_at_long_wavelengths": 2.59, "electronic_permittivity": 6.75, "refractive_index_at_589_nm": 3.21, "refractive_index_at_589_nm_by_polarisation": {"across c": 2.57, "along c": 4.47}, "birefringence_at_long_wavelengths": 0.427, "birefringence_at_589_nm": 1.897, "abbe_number": null, "onset_of_direct_absorption_at_1_per_μm_eV": 1.88, "onset_above_band_gap_eV": 0.01, "onset_of_direct_absorption_at_10_per_μm_eV": 2.14, "direct_absorption_at_589_nm_per_μm": 6.8, "efficiency_of_an_ideal_solar_cell_0.5_μm_thick_by_direct_absorption_percent": 25.3}, "ground_state": {"method": "r²SCAN", "program": "dft", "energy_above_hull_meV_per_atom": 0, "magnetic_order": "antiferromagnetic"}, "notes_on_the_results": {"notes": ["Every transition is moved up by 0.87 eV, which makes the least direct gap 1.88 eV, as in HSE06. That is also its band gap, to within 0.02 eV.", "The transition across r²SCAN's least direct gap, at M, is weak: its Kane energy 2|p|²/m is 0.11 eV, as a mean over polarisations (0.16 across c and 0.00 along c). The first transition at that point whose mean Kane energy is 1 eV or more lies 2.12 eV higher.", "Some polarisation reaches 1 per μm at 1.88 eV, and at 2.09 eV all of them do, a spread of 0.22 eV. By axis, it is first reached at 1.88 eV across c and 2.09 eV along c.", "Up to 9 eV, the mean ε₂, smoothed by 0.1 eV, has 6 peaks, of which the lowest in energy and the most prominent are 4.8 at 2.3 eV, 8.6 at 3.1 eV, 6.2 at 4.1 eV and 6.6 at 5.8 eV.", "Light of 589 nm lies above the direct gap, so the index there is the real part of a complex one, which we haven't tested and which can change fast with the wavelength. The mean index doesn't rise from 656 nm to 486, where it is 3.23 and 2.79, so it has no Abbe number.", "The mean indices, the absorption, its onsets and the efficiency are from n and k averaged over the three principal polarisations, whose permittivities are the eigenvalues of the complex tensor. The electronic permittivity is the mean of those eigenvalues in the static limit, and so needn't be the mean index squared. At 589 nm the three polarisations have indices of 2.57, 2.57 and 4.47, and coefficients 4πk/λ of 9.1, 9.1 and 2.1 per μm. Where the polarisations differ much, a real film or powder can be far from their mean, depending on its grains' size and orientation.", "Sunlight (AM1.5G) offers 17.7 mA/cm² above the band gap of 1.87 eV, of which a film 500 nm thick on a mirror, with no reflection at its front, absorbs 17.5. With only the radiative loss of a perfect absorber with that gap, a film's efficiency would be 25.3%.", "The remaining notes are on the crystal's structure and ground state.", "Without a U, the gap in r²SCAN of a compound with moments on an open d shell can be several times too narrow."]}, "run_times": {"this_property": ["HSE06 single point with band energies (14 atoms, 45 k-points, bands at 1 k-point, spin-polarised): 82 s on 16 vCPUs (Intel Xeon).", "r²SCAN single point with independent-particle optics (14 atoms, 144 k-points, 157 bands, k·p interpolation between the k-points, spin-polarised): 3.8 min on 4 vCPUs (Intel Xeon).", "r²SCAN single point with independent-particle optics (14 atoms, 144 k-points, 1 k-point for the optics, 51 empty bands, spin-polarised): 47 s on 16 vCPUs (Intel Xeon).", "Together these used 50 vCPU-minutes."]}}